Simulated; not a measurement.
{"fragment": "PF2", "formula": "PF2", "face": "Mo(110)", "about": "Part of a network of reactions for the thermal atomic layer deposition of Mo on itself. The slab was cut from the crystal at rev-vdW-DF2's lattice (a = 3.149 Å), and is 6.7 Å thick, with its lowest 50% of atoms held. In rev-vdW-DF2's tests of this slab with Cl, CO and an adatom, a finer k-mesh than the energies' moved an energy of adsorption by up to 0.03 eV (1.5%), a wider cell (where the site was the same) by 0.02 eV (0.8%), and more held layers by 0.02 eV (0.9%), where the percentages are of those energies' mean size. ", "method": "Plane-wave PAW DFT. rev-vdW-DF2 made the structures and vibrations, from starts that learned potentials proposed, and r²SCAN+rVV10, optB88-vdW and RPBE are single points on those structures. optB88-vdW is close kin to rev-vdW-DF2, so their agreement shows little, and RPBE has no dispersion, so it binds large fragments too weakly. A star marks what is adsorbed. Each fragment is alone in its cell on a clean face, where a film that grows is crowded and rough. Energies are electronic, with no zero-point energy unless they say so. The slab is Mo64, with its lowest 32 atoms held, in a cell of 1.12 nm² by 22.5 Å, with a dipole correction. Its k-mesh is 2×2 shifted for structures and 3×3 for energies, which are extrapolated from a Gaussian smearing of 0.2 eV. Each energy had a search for lower electronic states. rev-vdW-DF2's also tested for a magnet, and the other methods have spin only where it found one. Free molecules and solids were relaxed in rev-vdW-DF2 too, in cells and meshes of their own, and each method has one cutoff for them and the slab. Atoms count as bonded within 1.22 times the sum of their covalent radii plus 0.1 Å, and hollows of different stacking aren't told apart. Wavenumbers are with the slab held still, so by the reduced mass the stretch of a bond to one of its atoms is too low, by up to about half where that atom is much the lighter.", "search": "The learned potential PET-MAD relaxed 112 starts, which were made by docking it at random sites. It then tried 64 changes to the lowest. Another learned potential relaxed 144 more starts. DFT relaxed 5 of the proposed structures.", "known_errors": ["Against 9 binding energies of H, O and small molecules on Ru, Rh and Ir, derived from measurements, the mean absolute error was 0.33 eV (29% of the mean size) in rev-vdW-DF2, 0.49 (43%) in r²SCAN+rVV10, 0.33 (29%) in optB88-vdW and 0.29 (25%) in RPBE. In rev-vdW-DF2, all of them were too strong. RPBE's error is mostly that of NH₃ and two alkanes, which it binds too weakly or not at all. In rev-vdW-DF2, 7 differences between them of over 0.2 eV (0.61 on average) were 25% off, and 100% had the right sign. So rev-vdW-DF2 missed our pass mark (0.2 eV and 25%, with differences under 50% off and 85% right in sign). Trends between faces are barely tested. No measured case had a halogen, a precursor or a large ligand, or was on Mo or a compound.", "A random 75 early fragments were searched again, about three times as hard and from another seed. In rev-vdW-DF2 that found a state over 0.1 eV lower (3% of a mean formation energy) in 6 of them, by at most 0.8 eV. The larger ones among them had had about 50 to 65 starts on PET-MAD, where later ones have 112."], "first_starts_that_became_something_else_on_PET-MAD": {"PF* + F*": 36, "2 F* + P*": 23}, "formation_energy_eV": {"reaction": "2 HF(g) + PH3(g) → PF2* + 2.5 H2(g)", "rev-vdW-DF2": -2.69, "r²SCAN+rVV10": -2.93, "optB88-vdW": -2.73, "RPBE": -1.94, "range": "0.99 eV, 38% of their mean size (0.24 eV without RPBE)", "signs": "agree"}, "in_rev-vdW-DF2": {"bonded": "P to 4 Mo", "bonds_to_the_slab_Å": {"P2–Mo(s)": [2.4, 2.4, 2.87, 2.87]}, "own_bonds_Å": {"F1–P2": 1.64, "P2–F3": 1.64}, "bader_charge_e": -0.7, "bader_charges_e": {"F1": -0.8, "P2": 0.91, "F3": -0.8}, "work_function_eV": {"clean": 4.84, "with_it": 5.3}, "d_band_centre_of_the_bonded_atoms_when_clean_eV": -0.21, "largest_move_of_a_slab_atom_Å": 0.05, "wavenumbers_cm-1": "32 103 119 158 211 269 395 669 719", "poses_and_their_eV_above_it_on_the_structures_mesh": [["P to 4 Mo", 0.0], ["P to 4 Mo; F to 1 Mo", 0.01], ["P to 3 Mo; F to 1 Mo", 0.14], ["P to 2 Mo", 0.15]], "structure_Å": "F1 0.00 0.00 2.96; P2 -0.96 0.68 1.83; F3 -1.92 1.36 2.97; Mo(s) -1.88 -0.62 0.04; Mo(s) -2.80 1.98 0.04; Mo(s) 0.88 -0.62 0.04; Mo(s) -0.04 1.98 0.04"}, "run_times": ["a search for a fragment's poses with the learned potential PET-MAD (67 atoms): 405 s on 16 vCPUs (AMD EPYC).", "relaxations with a learned potential, and not DFT (67 atoms): 19 s on one shared H100.", "rev-vdW-DF2 relaxation of a slab, 6 runs (64 to 67 atoms): 29 to 126 s each on 16 vCPUs (AMD EPYC).", "rev-vdW-DF2 single point on a slab, with a search for lower electronic states, 4 runs (64 to 67 atoms): 19 to 425 s each on 16 vCPUs (AMD EPYC).", "r²SCAN+rVV10 single point on a slab, with a search for lower electronic states, 2 runs (64 to 67 atoms): 123 to 203 s each on 16 vCPUs (AMD EPYC).", "optB88-vdW single point on a slab, with a search for lower electronic states, 2 runs (64 to 67 atoms): 37 to 64 s each on 16 vCPUs (AMD EPYC).", "RPBE single point on a slab, with a search for lower electronic states, 2 runs (64 to 67 atoms): 32 to 51 s each on 16 vCPUs (AMD EPYC).", "rev-vdW-DF2 force constants of an adsorbate by finite differences in the DFT code (67 atoms): 347 s on 16 vCPUs (AMD EPYC)."]}